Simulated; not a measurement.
{"formula": "MnS3O9", "space_group": "Cc", "property": "magnetic ground state among collinear orders", "method": {"name": "r²SCAN+U (U = 1.7 eV on Mn)", "program": "dft", "known_error": "On oxides and halides with a U in our tests, it told rightly whether a magnet has a net moment or is an antiferromagnet in 158 of 184, missed measured ordered moments by 0.3 μB on average, and gave an order to 10 of 11 that really have none. Its competing phases and elements may have used one too. Put on one zero, their energies agreed within 0.13 meV per atom in nine of ten, but about one magnetic run in fifty ended in another state."}, "notes": ["The moments are spins alone, and a site's is that within a sphere whose radius is about 0.4 of its atom's shortest bond.", "In our tests on oxides of divalent Mn or Ni, the gap in r²SCAN with a U was mostly too narrow, by up to 1.8 eV."], "caution": "Some of these results are doubtful; see the notes after them.", "values": {"magnetic_order": "antiferromagnetic", "kind_of_order_is_decided_in_this_method": true, "net_moment_μB_per_formula_unit": 0.0, "site_moments_μB": {"Mn": [4.23, -4.23]}, "list_of_orders": [{"order": "the ground state's order (spins opposed in all of the Mn–Mn pairs at 5.76 Å and all at 5.79 Å)", "energy_meV_per_magnetic_atom": -1.9}, {"order": "spins opposed in half of the Mn–Mn pairs at 5.76 Å and all at 5.79 Å", "energy_meV_per_magnetic_atom": -1.3}, {"order": "spins opposed in none of the Mn–Mn pairs at 5.76 Å and half at 5.79 Å", "energy_meV_per_magnetic_atom": -1.2}, {"order": "spins opposed in all of the Mn–Mn pairs at 5.76 Å and none at 5.79 Å", "energy_meV_per_magnetic_atom": -1.2}, {"order": "parallel spins", "energy_meV_per_magnetic_atom": 0}]}, "structure": {"cell": {"a": 15.583, "b": 7.318, "c": 9.073, "beta": 132.54}, "sites": [["Mn", "4a", 0, 0.2572, 0], ["S", "4a", 0.145, 0.4371, 0.8723], ["S", "4a", 0.2619, -0.0082, 0.8761], ["S", "4a", 0.3827, 0.436, 0.6676], ["O", "4a", 0.0468, 0.4455, 0.2202], ["O", "4a", 0.1232, 0.3341, 0.9813], ["O", "4a", 0.1415, 0.0675, 0.244], ["O", "4a", 0.2423, 0.4129, 0.5359], ["O", "4a", 0.1918, 0.3337, 0.806], ["O", "4a", 0.319, 0.0377, 0.3026], ["O", "4a", 0.4339, 0.3117, 0.8287], ["O", "4a", 0.4083, 0.3704, 0.2207], ["O", "4a", 0.3917, 0.3868, 0.5226]], "relaxed_in": "r²SCAN+U (U = 1.7 eV on Mn)", "starting_structure": "a calculated one from the Alexandria database"}, "ground_state": {"method": "r²SCAN+U", "program": "dft", "energy_above_hull_meV_per_atom": 35}, "notes_on_the_results": {"notes": ["By their coarse meshes of k-points, the list's energies can be several meV off.", "The crystal's relaxation moved far from the starting structure.", "Started from a learned potential's guess instead, DFT relaxes the crystal into another form, with space group Cc and 14.01 Å³ per atom, which is 11 meV per atom lower, and which the energy above the hull doesn't count. That form is antiferromagnetic, with moments of up to 4.29 μB within atomic spheres.", "Spins are opposed in all of the Mn–Mn pairs at 5.76 Å and in all at 5.79 Å. The spins form alternating (001) layers, 3.3 Å apart.", "This is the lowest state found from 14 collinear starts. The list's distances and energies, per Mn, are from rougher runs with fewer k-points, on the structure relaxed from parallel spins. With the full k-points, and relaxed only where that promised a gain, this state lies 1.9 meV per Mn below parallel spins. Relaxing this order promised next to no gain, so its structure is the one to which the parallel start relaxed. The list leaves out further states, from −0.9 up."]}}